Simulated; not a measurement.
{"formula": "La6Sb3P2Se", "space_group": "C2/m", "property": "Bader charges", "method": {"name": "r²SCAN+rVV10, with Bader's analysis of the density", "program": "our DFT code", "known_error": "In our tests on over 100 crystals, our DFT code's and VASP's mean charges of an element differed by 0.01 e in the median, and by about 0.3 e at most, in perchlorates, where our DFT code's match a calculation with all the electrons."}, "notes": ["A Bader charge is not an oxidation state: in a salt it's usually smaller, and in an alloy it also counts how the atoms share the space.", "Our own script averages the atoms' charges, and gives any maximum of the density on a bond between two like atoms of a non-metal or metalloid to those atoms.", "Electrons between the atoms, as in an electride, count as an atom's unless the density has a maximum there.", "The values leave out spin–orbit coupling."], "values": {"mean_charges_e": {"La": 1.63, "Sb": -1.6, "P": -1.79, "Se": -1.4}, "mean_basin_volumes_Å3": {"La": 23.6, "Sb": 42.7, "P": 34.6, "Se": 34.7}}, "structure": {"cell": {"a": 19.401, "b": 4.443, "c": 8.914, "beta": 103.4}, "sites": [["La", "4i", 0.1666, 0, 0.5981], ["La", "4i", 0.1715, 0, 0.0725], ["La", "4i", 0.4938, 0, 0.2509], ["Sb", "2a", 0, 0, 0], ["Sb", "4i", 0.3358, 0, 0.6663], ["P", "4i", 0.3335, 0, 0.1675], ["Se", "2c", 0, 0, 0.5]], "relaxed_in": "r²SCAN+rVV10", "starting_structure": "a calculated one from the Alexandria database"}, "ground_state": {"method": "r²SCAN+rVV10", "program": "our DFT code", "energy_above_hull_meV_per_atom": 32, "magnetic_order": "none"}, "run_times": {"this_property": ["Our DFT code, r²SCAN+rVV10 single point with Bader charges (12 atoms, 270 k-points): 26 s on 16 vCPUs (AMD EPYC)."]}}